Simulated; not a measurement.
{"formula": "SrV2O5", "space_group": "Pmmn", "property": "surface energy and band edges", "of": {"face": "(0 1 0)", "termination": "O, with V at 0.24 Å, O at 0.48 Å and SrO at 1.98 Å beneath it as cut"}, "method": {"name": "r²SCAN+U (U = 1 eV on V) on a slab, with HSE06 for the band edges that are marked so", "program": "dft", "known_error": "Magnets with a gap are untested, and on ten faces of other crystals ionisation energies were on average 0.8 eV too low in r²SCAN and 0.4 eV off in HSE06, and up to 1.7 and 1.1 too low. No slab in those tests had a U."}, "notes": ["The slab was started in the crystal's magnetic order, and no other was tried at the face.", "The moments are sizes, for each element's outermost atoms, however deep those lie. Each is within a sphere whose radius is about 0.4 of its atom's shortest bond, so a change in that bond at the face changes the value by that alone.", "The cut breaks 10.5 V–O (1.95 Å) bonds per nm², for the two new faces together.", "The slab is bare and stoichiometric. A learned potential (PET-OMat) chose its cut and starting positions, from which r²SCAN+U relaxed it, with its middle held. A reconstruction may have been missed.", "The remaining notes are on the crystal's structure and ground state.", "r²SCAN+U can choose the wrong magnetic order, or give one to a crystal that really has none.", "A U can give moments to a compound with one d electron that really has none, as it does the metal SrVO₃, and VO₂, whose ions really pair."], "caution": "Some of these results are doubtful; see the notes after them.", "values": {"surface_energy_J_per_m2": 1.03, "ionisation_energy_eV": 5.25, "electron_affinity_eV": 3.56, "ionisation_energy_hse06_eV": 6.23, "electron_affinity_hse06_eV": 2.94, "gap_at_face_eV": 1.69, "tensile_surface_stress_averaged_over_directions_N_per_m": 2.1, "outer_atoms_move_out_from_slab_middle_A": {"O": 0.02}, "moment_within_spheres_of_topmost_atoms_μB": {"V": 0.68}, "their_moment_within_spheres_in_the_crystal_μB": {"V": 0.71}}, "structure": {"origin_choice": 2, "cell": {"a": 3.706, "b": 11.216, "c": 5.135}, "sites": [["Sr", "2a", 0.25, 0.25, 0.1325], ["V", "4e", 0.25, 0.5954, 0.3932], ["O", "2b", 0.25, 0.75, 0.5469], ["O", "4e", 0.25, 0.0738, 0.4841], ["O", "4e", 0.25, 0.617, 0.0757]], "relaxed_in": "r²SCAN+U (U = 1 eV on V)", "starting_structure": "a calculated one from the Open Quantum Materials Database", "slab": {"atoms": 32, "thickness_A": 22.4, "surface_cell": {"a": 3.71, "b": 5.13, "gamma": 90.0}}}, "ground_state": {"method": "r²SCAN+U", "program": "dft", "energy_above_hull_meV_per_atom": 0, "magnetic_order": "antiferromagnetic"}, "notes_on_the_results": {"notes": ["In HSE06 the crystal and the slab may have their open shells in different states, so its band edges are less sure.", "In the slab's middle, the orbitals that have a U started from the crystal's own filling. Near its faces they went on from a thinner slab's, which had started from that too. The free atoms were slightly shaken. Some or all of the outer V ions ended in another filling than the crystal's. The outer ions' other fillings weren't searched, and one may lie lower."]}, "run_times": {"this_property": ["The learned potential PET-OMat, first guess at the structure, which DFT may not use (16 atoms): 20 s on 4 vCPUs (AMD EPYC).", "The learned potential PET-OMat, screening and relaxations of candidate slabs, 4 runs (at most 96 atoms): from 32 s (1 face) to 6.0 min (12 faces) on 16 vCPUs, summing to 12 min.", "r²SCAN+U relaxation in a fixed cell, 9 runs (spin-polarised): from 24 s (16 atoms, 72 k-points, 6 steps) to 5.2 min (80 atoms, 12 k-points, cell with vacuum, 8 steps) on 16 vCPUs (AMD EPYC), summing to 13 min.", "r²SCAN+U single point (16 atoms, 84 k-points, spin-polarised): 10 s on 16 vCPUs (AMD EPYC).", "r²SCAN+U single point (16 atoms, 144 k-points, spin-polarised): 26 s on 4 vCPUs (AMD EPYC).", "r²SCAN+U relaxation in a fixed cell (16 atoms, 84 k-points, spin-polarised, 6 steps): 60 s on 4 vCPUs (AMD EPYC 9R45).", "r²SCAN+U single point, 8 runs (spin-polarised, cell with vacuum): from 12 s (16 atoms, 24 k-points) to 2.7 min (80 atoms, 16 k-points) on 16 vCPUs (AMD EPYC), summing to 7.1 min.", "r²SCAN+U single point, 3 runs (16 atoms, spin-polarised): from 16 s (60 k-points) to 26 s (12 k-points, cell with vacuum) on 4 vCPUs (AMD EPYC), summing to 60 s.", "r²SCAN+U single point with band energies, 3 runs (spin-polarised, cell with vacuum): from 79 s (32 atoms, 24 k-points, bands at 46 k-points) to 5.2 min (80 atoms, 16 k-points, bands at 26 k-points) on 16 vCPUs (AMD EPYC), summing to 8.0 min.", "r²SCAN+U single point with band energies (16 atoms, 32 k-points, bands at 1 k-point, spin-polarised): 16 s on 4 vCPUs (AMD EPYC).", "HSE06 single point with band energies (16 atoms, 32 k-points, bands at 5 k-points, spin-polarised): 28 s on 16 vCPUs (AMD EPYC).", "HSE06 single point, unfinished (48 atoms, 10 k-points, spin-polarised, cell with vacuum): 5.0 h on 16 vCPUs (AMD EPYC).", "HSE06 single point, 2 runs (spin-polarised, cell with vacuum): 9.3 min (16 atoms, 12 k-points) and 29 min (32 atoms, 8 k-points) on 16 vCPUs (AMD EPYC).", "Together these used 102 vCPU-hours.", "These runs were for 3 cuts of its faces together."]}}